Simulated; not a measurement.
{"formula": "MgV8(PO4)12", "space_group": "P1", "property": "orbital make-up of the electronic states", "method": {"name": "r²SCAN+U (U = 1 eV on V), with Löwdin's projections of the states", "program": "our DFT code", "known_error": "In our tests on eleven compounds of Cr to Ni, VASP's U, which acts on other orbitals than our DFT code's, gave the d states 1 to 9 points more of the valence edge, in one made the lowest empty state another band's, and moved the d states' centre up by up to 0.4 eV and the anion's p down by up to 0.6 in the five where those were compared, while another choice of orbitals often changes a share by 10 to 60% of itself."}, "notes": ["Our DFT code projects the states on free atoms' orbitals, made orthogonal by Löwdin's method, and our own script averages over energy, so counts and shares are approximate.", "A shell's centre is the mean energy of the middle 80% of its filled states, over all its element's atoms, and its marks are the means around their 10% and 90% points. Its count includes its share of the bonds, so a formally empty shell has one too.", "What a shell has below the lowest energy that is counted, as in the 2s bands of N, O and F, is left out, so its count can be short.", "Energies are from the valence-band top, and states are counted down to −12 eV. A shell may have gaps between its marks, so its centre is a mean and needn't be a level. Weight in a distant band can pull a mark far out, and the centre too.", "The U lowers the filled states of the shell that it acts on and raises the empty ones, so these figures depend on its size.", "The shares of the highest filled and the lowest empty state are means over any states that are degenerate with them. Those within 0.3 eV can differ, since a flatter band nearby can outweigh that state.", "The rest of the states lies in shells that aren't named, such as most elements' outer s, or in no orbital, as between the atoms. Most metals' empty p shells aren't projected on, so their neighbours' counts and shares take in part of that weight.", "The remaining notes are on the crystal's structure and ground state.", "r²SCAN+U can choose the wrong magnetic order, or give one to a crystal that really has none.", "A U can give moments to a compound with one d electron that really has none, as it does the metal SrVO₃, and VO₂, whose ions really pair."], "caution": "The crystal's structure or ground state is in some doubt; see the notes after the results.", "structure": {"cell": {"a": 8.367, "b": 8.48, "c": 11.688, "alpha": 90.44, "beta": 89.94, "gamma": 90.15}, "sites": [["Mg", "1a", -0.0244, -0.0057, -0.023], ["V", "1a", 0.158, 0.7507, 0.6348], ["V", "1a", 0.165, 0.6823, 0.1356], ["V", "1a", 0.1662, 0.2513, 0.3712], ["V", "1a", 0.1719, 0.2071, 0.8635], ["V", "1a", 0.6545, 0.1916, 0.1411], ["V", "1a", 0.6579, 0.6866, 0.8749], ["V", "1a", 0.6571, 0.75, 0.3792], ["V", "1a", 0.6652, 0.2472, 0.6358], ["P", "1a", 0.0156, 0.6036, 0.398], ["P", "1a", 0.0217, 0.3282, 0.114], ["P", "1a", 0.2963, 0.8286, 0.8978], ["P", "1a", 0.3099, 0.1016, 0.6046], ["P", "1a", 0.3817, 0.9683, 0.2474], ["P", "1a", 0.4428, 0.4712, 0.2635], ["P", "1a", 0.5211, 0.6047, 0.6144], ["P", "1a", 0.5257, 0.333, 0.9008], ["P", "1a", 0.7974, 0.8252, 0.1122], ["P", "1a", 0.8017, 0.1046, 0.3969], ["P", "1a", 0.878, 0.9721, 0.7471], ["P", "1a", 0.9389, 0.4717, 0.7608], ["O", "1a", 0.0044, 0.5888, 0.6769], ["O", "1a", 0.0329, 0.4267, 0.4143], ["O", "1a", 0.0593, 0.4949, 0.0778], ["O", "1a", 0.0606, 0.6546, 0.2775], ["O", "1a", 0.0549, 0.2122, 0.0146], ["O", "1a", 0.083, 0.3876, 0.819], ["O", "1a", 0.1163, 0.7009, 0.4839], ["O", "1a", 0.1267, 0.2821, 0.2154], ["O", "1a", 0.2049, 0.1983, 0.5236], ["O", "1a", 0.2126, 0.7752, 0.7866], ["O", "1a", 0.2173, 0.9872, 0.9309], ["O", "1a", 0.2503, 0.7093, 0.991], ["O", "1a", 0.2475, 0.8818, 0.1857], ["O", "1a", 0.2703, 0.151, 0.7269], ["O", "1a", 0.2944, 0.9246, 0.5883], ["O", "1a", 0.3148, 0.0875, 0.3309], ["O", "1a", 0.3425, 0.6005, 0.6295], ["O", "1a", 0.3418, 0.4002, 0.3584], ["O", "1a", 0.3526, 0.2835, 0.9302], ["O", "1a", 0.3485, 0.5873, 0.1915], ["O", "1a", 0.4757, 0.839, 0.8835], ["O", "1a", 0.4848, 0.854, 0.3198], ["O", "1a", 0.4859, 0.1475, 0.5812], ["O", "1a", 0.4891, 0.043, 0.1543], ["O", "1a", 0.5152, 0.3549, 0.1781], ["O", "1a", 0.5272, 0.5128, 0.9136], ["O", "1a", 0.5629, 0.2888, 0.7761], ["O", "1a", 0.5653, 0.7194, 0.516], ["O", "1a", 0.5879, 0.4425, 0.5822], ["O", "1a", 0.5813, 0.5616, 0.3222], ["O", "1a", 0.6117, 0.6682, 0.7198], ["O", "1a", 0.6362, 0.2426, 0.9801], ["O", "1a", 0.6961, 0.725, 0.0288], ["O", "1a", 0.6923, 0.1588, 0.3023], ["O", "1a", 0.7336, 0.053, 0.6921], ["O", "1a", 0.7512, 0.9364, 0.4316], ["O", "1a", 0.7683, 0.2126, 0.5025], ["O", "1a", 0.7615, 0.7862, 0.2337], ["O", "1a", 0.7808, 0.0025, 0.0834], ["O", "1a", 0.8217, 0.8585, 0.8415], ["O", "1a", 0.8467, 0.3444, 0.693], ["O", "1a", 0.8394, 0.6441, 0.4215], ["O", "1a", 0.8347, 0.5395, 0.8555], ["O", "1a", 0.8439, 0.3104, 0.145], ["O", "1a", 0.9717, 0.0949, 0.8192], ["O", "1a", 0.975, 0.802, 0.0797], ["O", "1a", 0.978, 0.1099, 0.3685], ["O", "1a", 0.9818, 0.9002, 0.6539]], "relaxed_in": "r²SCAN+U (U = 1 eV on V)", "starting_structure": "a calculated one from the Materials Project"}, "values": {"filled_shells": {"V 3d": {"electrons_per_atom": 2.9, "centre_eV": -4.23, "lower_mark_eV": -8.1, "upper_mark_eV": -0.3}, "P 3p": {"electrons_per_atom": 1.0, "centre_eV": -6.25, "lower_mark_eV": -7.6, "upper_mark_eV": -3.1}, "O 2p": {"electrons_per_atom": 5.0, "centre_eV": -4.03, "lower_mark_eV": -7.7, "upper_mark_eV": -1.6}}, "shares_within_0.3_eV_of_the_valence_band_top_percent": {"V 3d": 62, "O 2p": 34, "P 3p": 1, "the rest": 3}, "shares_within_0.3_eV_of_the_conduction_band_bottom_percent": {"V 3d": 72, "O 2p": 23, "P 3p": 2, "the rest": 3}, "shares_of_the_highest_filled_state_percent": {"V 3d": 60, "O 2p": 37, "P 3p": 1, "the rest": 3}, "shares_of_the_lowest_empty_state_percent": {"V 3d": 75, "O 2p": 19, "P 3p": 3, "the rest": 3}, "other_spins_edge_below_the_valence_band_top_eV": 1.02, "other_spins_edge_above_the_conduction_band_bottom_eV": 0.14, "top_and_bottom_have_opposite_spins": false}, "ground_state": {"method": "r²SCAN+U", "program": "our DFT code", "energy_above_hull_meV_per_atom": 25, "magnetic_order": "ferromagnetic", "kind_of_order_is_decided_in_this_method": false}, "notes_on_the_results": {"notes": ["The remaining notes are on the crystal's structure and ground state.", "The magnetic order is undecided, since the lowest states are too close to rank with confidence.", "The gap depends on the order: in r²SCAN+U and on the same k-points, another state, with opposed spins and no net moment, has a gap that is 0.06 eV wider.", "The electrons with a U may settle in several states, and this is the lowest that a search found in this cell."]}, "run_times": {"this_property": ["Our DFT code, r²SCAN+U single point with density of states (69 atoms, 48 k-points, 245-point k-mesh for the density of states, spin-polarised): 61 min on 16 vCPUs (Intel Xeon)."]}}